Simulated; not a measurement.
{"formula": "Er3Cu4Si4", "space_group": "Immm", "property": "optical response and colour of a metal", "method": {"name": "r²SCAN", "program": "our DFT code", "known_error": "In our tests on 21 metals, its reflectance near 633 nm missed the measured one by 4 percentage points in the median, but by 19 to 28 in copper, TiN and AuAl₂, and in an earlier test by 38 in VN."}, "notes": ["The spectrum is that of independent particles, without local fields or spin–orbit coupling. The free electrons' damping isn't calculated, but taken as 0.1 eV. The transitions between bands are smeared by 0.1 eV, and their lifetimes, which would smooth peaks and dips, are left out.", "A reflectance is a flat surface's at normal incidence, and the colour is that of its mirror reflection in daylight. They and ε are means over polarisations. The film is free-standing and has that mean ε, and the sunlight is AM1.5G. The sphere is far smaller than the wavelength, and a value for a range is a mean over photon energy. The dip is the lowest clear local minimum from 390 to 750 nm, and its place is only rough.", "r²SCAN puts the filled d bands of Cu too high, so any transitions from them begin too low, in a true metal by some tenths of an eV. The 4f electrons of Er are held in the core, so every transition from or to them is missing.", "The lowest plasmon is taken as the first energy at which ε₁ rises through zero with an ε₂ under 2, or under 5 if that zero is sharp. The strongest peak of energy loss can lie far higher. Over 8 eV ε₁ often grazes zero, so the plasmon can be many eV wide, and another zero could have counted. Its energy hasn't been tested against measurement.", "The remaining notes are on the crystal's structure and ground state.", "Er is calculated as trivalent, with its 4f electrons held in the core, so their moment and levels are left out. Its PAW file is pslibrary's, regenerated with an added f projector that was set by agreement with VASP."], "structure": {"cell": {"a": 4.085, "b": 6.479, "c": 13.521}, "sites": [["Er", "2a", 0, 0, 0], ["Er", "4j", 0.5, 0, 0.3703], ["Cu", "8l", 0, 0.3091, 0.3307], ["Si", "4h", 0, 0.1853, 0.5], ["Si", "4i", 0, 0, 0.2161]], "relaxed_in": "r²SCAN", "starting_structure": "a calculated one from the Materials Project"}, "values": {"unscreened_plasma_energy_of_free_electrons_eV": 3.22, "least_unscreened_plasma_energy_over_polarisations_eV": 2.48, "polarisation_of_plasmon_and_onset": "along a", "lowest_plasmon_eV": 16.27, "interband_onset_eV": null, "reflectance_percent": {"450 nm": 47, "550 nm": 45, "633 nm": 50, "650 nm": 50}, "permittivity_at_633_nm": {"ε1": 6.6, "ε2": 20}, "dip_in_reflectance": {"wavelength_nm": 530, "reflectance_percent": 45}, "interband_ε2": {"0.5 eV": 38, "0.75 eV": 19, "1 eV": 16, "1.25 eV": 15, "1.5 eV": 16, "2 eV": 20, "3 eV": 17, "5 eV": 9.8}, "colour_CIELAB": {"L*": 74, "a*": 3, "b*": 0, "C*": 3}, "sunlight_absorbed_by_an_opaque_piece_percent": 51, "daylight_through_a_10_nm_film_percent": 26, "width_of_hyperbolic_range_eV": 0.0, "absorption_of_a_small_sphere_in_water_um2_per_um3": {"400 to 700 nm": 12, "700 to 1350 nm": 5.0}, "mean_interband_ε2_from_800_to_2500_nm": 19}, "ground_state": {"method": "r²SCAN", "program": "our DFT code", "energy_above_hull_meV_per_atom": 0, "magnetic_order_without_4f_moments": "none"}, "notes_on_the_results": {"notes": ["The free electrons' plasma energy is 3.22 eV (4.0 along a, 3.0 along b and 2.5 along c). The plasmon is given for light polarised along a, where the crystal conducts best. That polarisation's ε₁ first rises through zero at 1.11 eV, but with an ε₂ of 15 that is too damped to count as a plasmon. The lowest zero that is sharp, or has little loss, is the plasmon at 16.27 eV.", "Up to 8 eV, the mean ε₂ of the transitions between bands has a local peak of 22 at 1.8 eV. For light polarised along a, the ε₂ of the transitions between bands is already over 1 at 0.3 eV, the lowest energy that is looked at, so no onset is given. A clear window, in which it stays under 1 just above the plasmon, is looked for only where the plasmon lies under 5 eV.", "At 633 nm, depending on the polarisation, it reflects 52% along a, 48% along b and 50% along c, a contrast of 3 points by the unrounded values.", "The absorption of a small sphere of it in water has no strong, clear peak between 0.5 and 5 eV, but rises to 52 μm² per μm³ by 5 eV. The sphere's plasmon needs ε₁ near −3.5 and a small ε₂.", "From 3.26 eV to 4.16 eV, ε₁ is negative for one polarisation and positive for another, and that is the widest of several such stretches. But to count as hyperbolic it has to be larger in size than ε₂ in both, and no such range is 0.05 eV wide. Within that stretch it comes nearest at 3.92 eV, where ε is −0.23 + 14i along a, −5.4 + 15i along b and 2.3 + 13i along c."]}, "run_times": {"this_property": ["Our DFT code, r²SCAN single point with independent-particle optics (11 atoms, 432 k-points, 69 empty bands): 22 min on 4 vCPUs (AMD EPYC)."]}}